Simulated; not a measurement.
{"formula": "YMnO4", "space_group": "I4_1/amd", "property": "magnetic ordering temperature, exchange couplings and magnons", "method": {"name": "r²SCAN+U (U = 1.7 eV on Mn) fit to collinear orders' energies, with a classical Monte Carlo", "program": "The DFT code and UppASD 6.0.2", "known_error": "On oxides and fluorides with a U it was mostly too low, and came within a quarter of the measured ordering temperature for 7 of 9 in our first test but only 1 of 11 in a second, where it gave 0.1 to 2 times the measured one, and it was far too high for a ferromagnetic iodide."}, "notes": ["The couplings are from the energies of collinear orders, with the relaxed crystal held. 12 runs were made, in cells of up to 24 atoms. The k-meshes have 30 to 64 points.", "The magnons are from linear spin-wave theory without anisotropy.", "The Curie–Weiss temperature is much rougher than an ordering temperature, and can have the wrong sign where couplings compete.", "A coupling's neighbours are the number of such pairs that an atom of its first site has, on average.", "With the same couplings, quantum spins S would have mean-field and Curie–Weiss temperatures (S + 1)/S times as large as these classical ones.", "With a U the couplings and magnons may still be too strong. Classical spins order too low, which can hide that in the temperature.", "The remaining notes are on the crystal's structure and ground state.", "In our tests on oxides, the gap in r²SCAN with a U missed measured ones by 0.5 eV on average, and was about as often too wide as too narrow.", "r²SCAN+U can choose the wrong magnetic order, or give one to a crystal that really has none."], "caution": "The crystal's structure or ground state is in some doubt; see the notes after the results.", "structure": {"origin_choice": 2, "cell": {"a": 7.105, "c": 6.214}, "sites": [["Y", "4a", 0, 0.75, 0.125], ["Mn", "4b", 0, 0.25, 0.375], ["O", "16h", 0, 0.069, 0.1993]], "relaxed_in": "r²SCAN+U (U = 1.7 eV on Mn)", "starting_structure": "a calculated one from the Alexandria database"}, "values": {"neel_temperature_K": 15, "mean_field_temperature_K": 23, "curie_weiss_temperature_K": -27, "model_keeps_the_order": true, "magnon_bandwidth_meV": 6.6, "fastest_magnon_speed_km_per_s": 2.5, "slowest_magnon_speed_km_per_s": 1.4, "mean_spins_with_what_they_induce_μB": {"Mn": 2.0}, "chief_couplings": [{"pair": "Mn–Mn", "distance_Å": 3.88, "neighbours": 4, "spins": "opposed", "J_meV": -1.44}, {"pair": "Mn–Mn", "distance_Å": 5.86, "neighbours": 4, "spins": "opposed", "J_meV": -0.18}, {"pair": "Mn–Mn", "distance_Å": 5.91, "neighbours": 8, "spins": "parallel", "J_meV": -0.05}, {"pair": "Mn–Mn", "distance_Å": 6.21, "neighbours": 2, "spins": "parallel", "J_meV": -0.16}, {"pair": "Mn–Mn", "distance_Å": 7.11, "neighbours": 4, "spins": "parallel", "J_meV": 0.07}]}, "ground_state": {"method": "r²SCAN+U", "program": "dft", "energy_above_hull_meV_per_atom": 133, "magnetic_order": "antiferromagnetic"}, "notes_on_the_results": {"notes": ["They are fitted to E = −Σ J e·e over pairs of unit vectors, so a positive J favours parallel spins. There are 5 couplings, out to 7.1 Å, which take in those of longer bonds. The fit misses the energies by 0.03 meV per spin, where those energies span 6.5 meV per spin.", "All of one atom's couplings add up to: Mn +6.02 meV. In such a sum each counts as positive where it favours this order. In the model, parallel spins lie 6.5 meV per spin above this order, with the structure held.", "In the model this order is stable against every small turn, so no spiral, canting or other order lies lower.", "The remaining notes are on the crystal's structure and ground state.", "In rougher runs, whose k-points may differ, another magnetic order lies only 1.4 meV per Mn above the one that is given, and has a gap in r²SCAN+U that is about 0.4 eV narrower."]}, "run_times": {"this_property": ["r²SCAN+U single point, 12 runs (spin-polarised): from 13 s (12 atoms, 4×4×4 k-mesh) to 54 s (24 atoms, 30 k-points) on 4 vCPUs (Intel Xeon), summing to 6.2 min.", "UppASD, classical Heisenberg Monte Carlo temperature scan with the model's ground state and spin waves (2 spins and 22 couplings per cell, supercells of some thousands of spins): 19 s on 16 vCPUs (Intel Xeon).", "Together these used 30 vCPU-minutes."]}}